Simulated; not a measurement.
{"formula": "Ca2NiRh3Sb4", "space_group": "P-4m2", "property": "plasma frequency and Fermi velocity", "method": {"name": "r²SCAN", "program": "The DFT code and BoltzTraP2 26.3.1", "known_error": "In our tests on 28 metals, its plasma frequencies missed the measured ones by 13% in the median and were mostly too high, most of all in the magnets Fe and FeSn, at 1.7 and 2.6 times the measured."}, "notes": ["BoltzTraP2 interpolated the bands from 252 irreducible k-points. The sums over the Fermi surface are at 300 K, without spin–orbit coupling. The plasma frequency is Drude's, unscreened. All electrons are taken to have one mean free path λ, which isn't calculated. Correlations that make electrons heavier are left out."], "structure": {"cell": {"a": 4.507, "c": 10.388}, "sites": [["Ca", "2g", 0, 0.5, 0.2419], ["Ni", "1a", 0, 0, 0], ["Rh", "1b", 0.5, 0.5, 0], ["Rh", "2g", 0, 0.5, 0.6267], ["Sb", "1c", 0.5, 0.5, 0.5], ["Sb", "1d", 0, 0, 0.5], ["Sb", "2g", 0, 0.5, 0.8763]], "relaxed_in": "r²SCAN", "starting_structure": "a calculated one from the Alexandria database"}, "values": {"plasma_frequency_eV": 4.25, "rms_fermi_velocity_1e5_m_per_s": 5.18, "resistivity_times_mean_free_path_1e-16_ohm_m2": 15.0, "lowest_plasma_frequency_eV": 2.93, "highest_plasma_frequency_eV": 4.78, "resistivity_times_mean_free_path_along_best_axis_1e-16_ohm_m2": 11.5, "resistivity_times_mean_free_path_along_worst_axis_1e-16_ohm_m2": 36.6}, "ground_state": {"method": "r²SCAN", "program": "dft", "energy_above_hull_meV_per_atom": 62, "magnetic_order": "none"}, "notes_on_the_results": {"notes": ["The plasma frequency is 4.78 eV in the ab plane and 2.93 along c, with a root mean square of 4.25. On their own k-mesh, these sums have 0.54 states per eV and atom at the Fermi level.", "The resistivity times λ is 11.5 × 10⁻¹⁶ Ω m² in the ab plane and 36.6 along c, with a harmonic mean of 15.0."]}, "run_times": {"this_property": ["r²SCAN single point with band energies (10 atoms, 216 k-points, bands at 50 k-points): 38 s on 4 vCPUs (Intel Xeon).", "r²SCAN single point with band energies, 4 runs (10 atoms, 216 k-points): from 17 s (bands at 105 k-points) to 52 s (bands at 320 k-points) on 16 vCPUs (AMD EPYC), summing to 2.2 min.", "BoltzTraP2, band interpolation and Boltzmann transport, 3 runs (10 atoms, 7 bands): from 4 s (50 irreducible k-points) to 5 s (252 irreducible k-points) on 4 vCPUs (Intel Xeon), summing to 14 s.", "Together these used 39 vCPU-minutes."]}}